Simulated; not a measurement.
{"fragment": "WOF4", "formula": "WOF4", "face": "tetragonal WSi₂(112)", "about": "Part of a network of reactions for the thermal atomic layer deposition of WSi2 on itself. The slab was cut from the crystal at rev-vdW-DF2's lattice (a = 3.226, c = 7.858 Å), and is 8.4 Å thick, with its lowest 57% of atoms held and Si outermost. In rev-vdW-DF2 it had the lowest surface energy of 19 endings of 9 low-index faces that aren't polar, each in its smallest cell, at chemical potentials midway between those of the film's equilibria with its two neighbouring solids. In rev-vdW-DF2's tests of this slab with Cl, CO and an adatom, a finer k-mesh than the energies' moved an energy of adsorption by up to 0.005 eV (0.3%), a wider cell (where the site was the same) by 0.04 eV (2.4%), and more held layers by 0.09 eV (5.5%), where the percentages are of those energies' mean size. Its outer atoms shift off their symmetric places, in patterns that lie within 0.02 eV a cell of one another. The film is taken to be this form of the crystal, though it may grow in another, or be amorphous.", "method": "Plane-wave PAW DFT. rev-vdW-DF2 made the structures and vibrations, from starts that learned potentials proposed, and r²SCAN+rVV10, optB88-vdW and RPBE are single points on those structures. optB88-vdW is close kin to rev-vdW-DF2, so their agreement shows little, and RPBE has no dispersion, so it binds large fragments too weakly. A star marks what is adsorbed. Each fragment is alone in its cell on a clean face, where a film that grows is crowded and rough. Energies are electronic, with no zero-point energy unless they say so. The slab is W24Si60, with its lowest 48 atoms held, in a cell of 1.24 nm² by 27.5 Å, with a dipole correction. Its k-mesh is 2×2 shifted for structures and 3×3 for energies, which are extrapolated from a Gaussian smearing of 0.2 eV. Each energy had a search for lower electronic states. rev-vdW-DF2's also tested for a magnet, and the other methods have spin only where it found one. Free molecules and solids were relaxed in rev-vdW-DF2 too, in cells and meshes of their own, and each method has one cutoff for them and the slab. Atoms count as bonded within 1.22 times the sum of their covalent radii plus 0.1 Å, and hollows of different stacking aren't told apart. Wavenumbers are with the slab held still, so by the reduced mass the stretch of a bond to one of its atoms is too low, by up to about half where that atom is much the lighter.", "search": "The learned potential PET-MAD relaxed 112 starts, which were made by bringing the free molecule down onto the face, so a form that lies behind a barrier isn't among them. It then tried 96 changes to the lowest. Another learned potential relaxed 144 more starts. DFT relaxed 5 of the proposed structures. Its metal stayed off the slab. ", "known_errors": ["Against 9 binding energies of H, O and small molecules on Ru, Rh and Ir, derived from measurements, the mean absolute error was 0.33 eV (29% of the mean size) in rev-vdW-DF2, 0.49 (43%) in r²SCAN+rVV10, 0.33 (29%) in optB88-vdW and 0.29 (25%) in RPBE. In rev-vdW-DF2, all of them were too strong. RPBE's error is mostly that of NH₃ and two alkanes, which it binds too weakly or not at all. In rev-vdW-DF2, 7 differences between them of over 0.2 eV (0.61 on average) were 25% off, and 100% had the right sign. So rev-vdW-DF2 missed our pass mark (0.2 eV and 25%, with differences under 50% off and 85% right in sign). Trends between faces are barely tested. No measured case had a halogen, a precursor or a large ligand, or was on Mo or a compound.", "In all 26 whole reactions that were checked against tabulated enthalpies (of metal halides, carbonyls and RuO₄), all four methods put the way from the gaseous precursor to the film too far uphill, by a mean 1.6 to 1.9 eV a molecule (47% to 57% of the mean size). Their spread doesn't show this error, and how it's shared among the steps is unknown.", "A random 75 early fragments were searched again, about three times as hard and from another seed. In rev-vdW-DF2 that found a state over 0.1 eV lower (3% of a mean formation energy) in 6 of them, by at most 0.8 eV. The larger ones among them had had about 50 to 65 starts on PET-MAD, where later ones have 112."], "adsorption_energy_eV": {"reaction": "WOF4(g) → WOF4*", "rev-vdW-DF2": -0.56, "r²SCAN+rVV10": -0.63, "optB88-vdW": -0.69, "RPBE": -0.02, "range": "0.67 eV, 141% of their mean size (0.13 eV without RPBE)", "signs": "too near zero to tell"}, "formation_energy_eV": {"reaction": "W(solid) + 4 HF(g) + H2O(g) → WOF4* + 3 H2(g)", "rev-vdW-DF2": -2.64, "r²SCAN+rVV10": -2.71, "optB88-vdW": -3.2, "RPBE": -2.09, "range": "1.11 eV, 42% of their mean size (0.56 eV without RPBE)", "signs": "agree"}, "desorption": {"about": "Whole, by detailed balance with an ideal gas, assuming that every collision sticks with no barrier, on 15 sites a nm². It may react sooner. The adsorbate's atoms vibrate harmonically on a rigid slab, with imaginary modes and those under 50 cm⁻¹ raised to that, which understates the entropy of what is loosely bound.", "°C": [200, 300, 400], "rev-vdW-DF2_zero_point_change_on_adsorbing_eV": 0.01, "free_energy_of_adsorption_at_10_Pa_eV": {"rev-vdW-DF2": [0.67, 0.92, 1.16], "r²SCAN+rVV10": [0.6, 0.85, 1.09], "optB88-vdW": [0.54, 0.78, 1.02]}, "log10_rate_constant_per_s": {"rev-vdW-DF2": [10.9, 11.7, 12.3], "r²SCAN+rVV10": [10.1, 11.1, 11.7], "optB88-vdW": [9.4, 10.5, 11.3], "range": [1.5, 1.2, 1.0]}, "unbound_at_this_structure_or_too_weakly_bound_for_a_rate_in": ["RPBE"]}, "in_rev-vdW-DF2": {"bonded": "W to 1 Si", "bonds_to_the_slab_Å": {"W1–Si(s)": [3.07]}, "own_bonds_Å": {"W1–F2": 1.88, "W1–F3": 1.88, "W1–F4": 1.87, "W1–F5": 1.88, "W1–O6": 1.7}, "bader_charge_e": -0.23, "bader_charges_e": {"W1": 3.02, "F2": -0.63, "F3": -0.63, "F4": -0.62, "F5": -0.62, "O6": -0.75}, "work_function_eV": {"clean": 4.63, "with_it": 5.39}, "largest_move_of_a_slab_atom_Å": 0.11, "wavenumbers_cm-1": "10 16 24 44 74 81 163 197 201 237 271 274 299 602 632 633 669 998", "poses_and_their_eV_above_it_on_the_structures_mesh": [["W to 1 Si", 0.0], ["no bond to the slab", 0.14]], "structure_Å": "W1 0.00 0.00 3.08; F2 -0.17 1.75 2.43; F3 1.81 0.07 2.58; F4 0.13 -1.87 3.02; F5 -1.86 -0.17 2.87; O6 0.11 0.27 4.75; Si(s) -0.29 -0.62 0.09"}, "run_times": ["a search for a fragment's poses with the learned potential PET-MAD (90 atoms): 1,081 s on 16 vCPUs (AMD EPYC).", "relaxations with a learned potential, and not DFT (90 atoms): 28 s on one shared H100.", "rev-vdW-DF2 relaxation of a slab, 7 runs (84 to 90 atoms): 26 to 403 s each on 16 vCPUs (AMD EPYC, AMD EPYC 9755).", "rev-vdW-DF2 single point on a slab, with a search for lower electronic states, 3 runs (84 to 90 atoms): 15 to 311 s each on 16 vCPUs (AMD EPYC).", "r²SCAN+rVV10 single point on a slab, with a search for lower electronic states, 2 runs (84 to 90 atoms): 90 to 152 s each on 16 vCPUs (AMD EPYC).", "optB88-vdW single point on a slab, with a search for lower electronic states, 2 runs (84 to 90 atoms): 30 to 59 s each on 16 vCPUs (AMD EPYC).", "RPBE single point on a slab, with a search for lower electronic states, 2 runs (84 to 90 atoms): 39 to 50 s each on 16 vCPUs (AMD EPYC, Intel Xeon).", "rev-vdW-DF2 force constants of an adsorbate by finite differences in the DFT code (90 atoms): 588 s on 16 vCPUs (AMD EPYC)."]}